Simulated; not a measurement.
{"formula": "MnAuSe2", "space_group": "Ibam", "property": "plasma frequency and Fermi velocity", "method": {"name": "r²SCAN+rVV10", "program": "The DFT code and BoltzTraP2 26.3.1", "known_error": "In our tests on 28 metals, its plasma frequencies missed the measured ones by 13% in the median and were mostly too high, most of all in the magnets Fe and FeSn, at 1.7 and 2.6 times the measured."}, "notes": ["BoltzTraP2 interpolated the bands from 648 irreducible k-points. The sums over the Fermi surface are at 300 K, without spin–orbit coupling. The plasma frequency is Drude's, unscreened. All electrons are taken to have one mean free path λ, which isn't calculated. Correlations that make electrons heavier are left out.", "These are the figures of the magnetic order that is given, and can change much with that order.", "The remaining notes are on the crystal's structure and ground state.", "Without a U, r²SCAN+rVV10 can turn an insulating sulfide or selenide with moments into a metal, as r²SCAN did GaV₄S₈ in our tests, though most such metals had no gap in HSE06 either.", "r²SCAN+rVV10 can give a metal moments that are too large, or that the real one lacks, and can choose the wrong order."], "caution": "Some of these results are doubtful; see the notes after them.", "values": {"plasma_frequency_eV": 0.81, "rms_fermi_velocity_1e5_m_per_s": 2.84, "resistivity_times_mean_free_path_1e-16_ohm_m2": 229, "lowest_plasma_frequency_eV": 0.48, "highest_plasma_frequency_eV": 1.22, "resistivity_times_mean_free_path_along_best_axis_1e-16_ohm_m2": 114, "resistivity_times_mean_free_path_along_worst_axis_1e-16_ohm_m2": 490}, "structure": {"cell": {"a": 5.317, "b": 11.344, "c": 6.151}, "sites": [["Mn", "4a", 0, 0, 0.25], ["Au", "4d", 0.5, 0, 0], ["Se", "8j", 0.1606, 0.1473, 0]], "relaxed_in": "r²SCAN+rVV10", "starting_structure": "a calculated one from the Alexandria database"}, "ground_state": {"method": "r²SCAN+rVV10", "program": "dft", "energy_above_hull_meV_per_atom": 79, "magnetic_order": "antiferromagnetic"}, "notes_on_the_results": {"notes": ["The plasma frequency is 1.22 eV along c, 0.52 along a and 0.48 along b, with a root mean square of 0.81. On their own k-mesh, these sums have 0.073 states per eV and atom at the Fermi level.", "The resistivity times λ is 114 × 10⁻¹⁶ Ω m² along c, 434 along a and 490 along b, with a harmonic mean of 229.", "In this method it has few carriers, whose number rests on a slight overlap of the bands, so these figures are only rough.", "The remaining notes are on the crystal's structure and ground state.", "The crystal's relaxation began in space group C2/c with 8 atoms in the primitive cell, and ended within 0.03 Å of the higher symmetry of space group Ibam."]}, "run_times": {"this_property": ["r²SCAN+rVV10 single point with band energies, 8 runs (16 atoms, 252 k-points, spin-polarised): from 40 s (bands at 48 k-points) to 1.7 min (bands at 320 k-points) on 16 vCPUs, summing to 10 min.", "BoltzTraP2, band interpolation and Boltzmann transport, 4 runs (16 atoms, 12 bands): from 3 s (48 irreducible k-points) to 5 s (648 irreducible k-points) on 4 vCPUs (Intel Xeon), summing to 14 s.", "Together these used 2.7 vCPU-hours."]}}